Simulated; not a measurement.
{"formula": "CuZn2AlSe4", "space_group": "I-42m", "property": "electric field gradients and quadrupole couplings", "method": {"name": "r²SCAN", "program": "dft", "known_error": "In our tests on 74 crystals, 83 quadrupole couplings of various elements lay typically 10% from the measured ones, and within 25% four times in five, though small ones can be far off."}, "notes": ["The gradients are for atoms at rest. Vzz is the tensor's principal value of largest size. A coupling is the size of eQVzz/h, for the isotope's tabulated quadrupole moment Q (Stone, IAEA, INDC(NDS)-0833, 2021).", "The remaining notes are on the crystal's structure and ground state.", "r²SCAN puts Cu's and Ag's filled d levels too high, so such a compound's gap is typically 0.6 to 1.1 eV too narrow, and can close."], "caution": "Some of these results are doubtful; see the notes after them.", "values": {"sites": {"Cu": {"Vzz_1e21_V_per_m2": 1.03, "asymmetry": 0.0, "Vzz_axis": "along c", "isotope": "63Cu", "quadrupole_coupling_size_MHz": 5.47, "highest_NQR_line_MHz": 2.74}, "Zn": {"Vzz_1e21_V_per_m2": -0.21, "asymmetry": 0.0, "isotope": "67Zn", "quadrupole_coupling_size_MHz": 0.612, "highest_NQR_line_MHz": 0.184}, "Al": {"Vzz_1e21_V_per_m2": -0.088, "asymmetry": 0.0, "isotope": "27Al", "quadrupole_coupling_size_MHz": 0.311, "highest_NQR_line_MHz": 0.093}, "Se": {"Vzz_1e21_V_per_m2": -7.24, "asymmetry": 0.81}}}, "structure": {"cell": {"a": 5.631, "c": 11.186}, "sites": [["Cu", "2a", 0, 0, 0], ["Zn", "4d", 0, 0.5, 0.25], ["Al", "2b", 0, 0, 0.5], ["Se", "8i", 0.2486, 0.2486, 0.3782]], "relaxed_in": "r²SCAN", "starting_structure": "a calculated one, made by putting other elements into a structure from the Materials Project or the Crystallography Open Database and relaxing it with the learned potential PET-OMat"}, "ground_state": {"method": "r²SCAN", "program": "dft", "energy_above_hull_meV_per_atom": 0, "magnetic_order": "none"}, "notes_on_the_results": {"notes": ["By Löwdin's projections, Cu's d orbitals hold 9.86 electrons, and dxy + dx²−y² − (dxz + dyz)/2 − dz² is +0.01, with z along the axis of Vzz. These counts move charge from anions to cations, so they compare only between sites with like neighbours, and to about 0.03 electron. A positive imbalance makes Vzz more positive, but uneven p orbitals, which aren't counted, often outweigh it.", "Where the asymmetry is near 1, Vzz's sign and axis say little."]}, "run_times": {"this_property": ["r²SCAN single point with electric field gradients (8 atoms, 245 k-points): 22 s on 4 vCPUs (Intel Xeon).", "r²SCAN single point (8 atoms, 245 k-points): 24 s on 4 vCPUs (Intel Xeon).", "Together these used 3.1 vCPU-minutes."]}}